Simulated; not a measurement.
{"material": "amorphous Sc₀.₈Hf₀.₂O₁.₃₇N₀.₁₅ on GaN", "family": "amorphous insulators on GaN and silicon carbide", "design": {"channel": "GaN", "host": "Sc", "guest": "Hf", "share": 0.2, "nitrogen": 0.1}, "what": "one periodic stack of amorphous Sc₀.₈Hf₀.₂O₁.₃₇N₀.₁₅ and GaN(0001), with two interfaces", "formula": "Ga120Hf9Sc36H18N128O69", "method": "Quenched from the melt with the learned potential PET-MAD, and partly relaxed in r²SCAN with the channel's inner planes held. The barriers use this stack's line-up, HSE06 edges for the channel, and dielectric-dependent PBE0 edges for the vibrating glass. The channel is two mirrored halves, whose backs are capped with hydrogen and face each other across a gap.", "check_against_measurements": {"summary": "Barriers for holes were compared with 18 photoemission values from three groups, mostly of simple oxides on GaN. A change of insulator within one group's values was 0.63 eV off, against 1.03 eV for predicting no change, but among the metal oxides alone it was hardly better than predicting no change. Barriers for electrons failed the same check (1.6 eV off, no better than no change), and oxynitrides, the interface's own dipole and the other properties are unchecked.", "properties": {"barrier for holes": {"bar": "missed, with an error in a change of 0.63 eV, where 0.5 was allowed and predicting no change gives 1.03", "least_change_taken_as_resolved": "0.65 eV"}}, "failed": {"barrier for electrons": "an error in a change of 1.63 eV, against a bar of 0.50 and 1.60 for predicting no change"}}, "known_limit": "Against 12 measured cases on GaN and SiC, ten of this method's conduction edges were within about 0.8 eV, as often high as low. MgO's was about 3 eV too low, and that of an oxide of Al and Ti 1.5 eV too high. So a change in the barrier for electrons between insulators was no better than predicting none.", "caveats": ["By our own rule, a cell is partly crystallised if its cations' strongest Bragg peak is over half a perfect crystal's. Glassy ones have 0.15 to 0.4 of it, and some lie between.", "The hybrid's gaps of these glasses can miss those of real films by about 2 eV either way. Silica's is 9.9 eV against a measured 8.9 (Afanas'ev and Stesmans, 2000), and MgO's barriers on GaN are 2.3 eV for holes and 0.1 for electrons, against a measured 1.2 and 2.8 (Supardan and colleagues, 2019)."], "quench_ps": 13.8, "partly_crystallised": false, "strongest_bragg_peak_of_the_cations": 0.489, "barriers_ev": {"electrons": 1.516, "holes": 0.368}, "r2scan_gap_at_one_k_point_ev": 2.167, "largest_force_left_ev_angstrom": 0.038, "structure_from_learned_potential": {"lattice_angstrom": [[9.567, 5.524, 0.0], [-9.567, 5.524, 0.0], [0.0, 0.0, 44.783]], "sites_fractional": [["Ga", 0.0045, 0.5007, 0.6266], ["Ga", 0.1702, 0.8331, 0.6274], ["Ga", 0.0024, 0.996, 0.6275], ["Ga", 0.1698, 0.3347, 0.6257], ["Ga", 0.3358, 0.6668, 0.6269], ["Ga", 0.334, 0.1659, 0.625], ["Ga", 0.5033, 0.4991, 0.6258], ["Ga", 0.6721, 0.8318, 0.6279], ["Ga", 0.5036, 0.9966, 0.6251], ["Ga", 0.6712, 0.3355, 0.6239], ["Ga", 0.8364, 0.666, 0.6296], ["Ga", 0.8353, 0.1657, 0.6259], ["N", 0.1719, 0.6691, 0.6123], ["N", 0.3365, 0.999, 0.6124], ["N", 0.1667, 0.1653, 0.6124], ["N", 0.3362, 0.5013, 0.6122], ["N", 0.5047, 0.8308, 0.6127], ["N", 0.5004, 0.332, 0.6113], ["N", 0.6707, 0.6665, 0.6128], ["N", 0.8365, 0.9973, 0.6127], ["N", 0.6685, 0.1651, 0.6117], ["N", 0.8388, 0.502, 0.6121], ["N", 0.0034, 0.8317, 0.613], ["N", 0.0019, 0.3329, 0.6122], ["Ga", 0.1675, 0.6673, 0.5687], ["Ga", 0.3332, 0.9993, 0.5685], ["Ga", 0.166, 0.1661, 0.5685], ["Ga", 0.3339, 0.5005, 0.5685], ["Ga", 0.5009, 0.8324, 0.5687], ["Ga", 0.4998, 0.3334, 0.5679], ["Ga", 0.668, 0.6671, 0.5691], ["Ga", 0.8337, 0.999, 0.5689], ["Ga", 0.6671, 0.1664, 0.5681], ["Ga", 0.8347, 0.5014, 0.5686], ["Ga", 0.0001, 0.8327, 0.5692], ["Ga", 0.0001, 0.3336, 0.5685], ["N", 0.0, 0.5, 0.5542], ["N", 0.1667, 0.8333, 0.5542], ["N", 0.0, 0.0, 0.5542], ["N", 0.1667, 0.3333, 0.5542], ["N", 0.3333, 0.6667, 0.5542], ["N", 0.3333, 0.1667, 0.5542], ["N", 0.5, 0.5, 0.5542], ["N", 0.6667, 0.8333, 0.5542], ["N", 0.5, 0.0, 0.5542], ["N", 0.6667, 0.3333, 0.5542], ["N", 0.8333, 0.6667, 0.5542], ["N", 0.8333, 0.1667, 0.5542], ["Ga", 0.0, 0.5, 0.5105], ["Ga", 0.1667, 0.8333, 0.5105], ["Ga", 0.0, 0.0, 0.5105], ["Ga", 0.1667, 0.3333, 0.5105], ["Ga", 0.3333, 0.6667, 0.5105], ["Ga", 0.3333, 0.1667, 0.5105], ["Ga", 0.5, 0.5, 0.5105], ["Ga", 0.6667, 0.8333, 0.5105], ["Ga", 0.5, 0.0, 0.5105], ["Ga", 0.6667, 0.3333, 0.5105], ["Ga", 0.8333, 0.6667, 0.5105], ["Ga", 0.8333, 0.1667, 0.5105], ["N", 0.1667, 0.6667, 0.4962], ["N", 0.3333, 1.0, 0.4962], ["N", 0.1667, 0.1667, 0.4962], ["N", 0.3333, 0.5, 0.4962], ["N", 0.5, 0.8333, 0.4962], ["N", 0.5, 0.3333, 0.4962], ["N", 0.6667, 0.6667, 0.4962], ["N", 0.8333, 1.0, 0.4962], ["N", 0.6667, 0.1667, 0.4962], ["N", 0.8333, 0.5, 0.4962], ["N", 0.0, 0.8333, 0.4962], ["N", 1.0, 0.3333, 0.4962], ["Ga", 0.1667, 0.6667, 0.4525], ["Ga", 0.3333, 1.0, 0.4525], ["Ga", 0.1667, 0.1667, 0.4525], ["Ga", 0.3333, 0.5, 0.4525], ["Ga", 0.5, 0.8333, 0.4525], ["Ga", 0.5, 0.3333, 0.4525], ["Ga", 0.6667, 0.6667, 0.4525], ["Ga", 0.8333, 1.0, 0.4525], ["Ga", 0.6667, 0.1667, 0.4525], ["Ga", 0.8333, 0.5, 0.4525], ["Ga", 0.0, 0.8333, 0.4525], ["Ga", 1.0, 0.3333, 0.4525], ["N", 0.0, 0.5, 0.4382], ["N", 0.1667, 0.8333, 0.4382], ["N", 0.0, 0.0, 0.4382], ["N", 0.1667, 0.3333, 0.4382], ["N", 0.3333, 0.6667, 0.4382], ["N", 0.3333, 0.1667, 0.4382], ["N", 0.5, 0.5, 0.4382], ["N", 0.6667, 0.8333, 0.4382], ["N", 0.5, 0.0, 0.4382], ["N", 0.6667, 0.3333, 0.4382], ["N", 0.8333, 0.6667, 0.4382], ["N", 0.8333, 0.1667, 0.4382], ["Ga", 0.0, 0.5, 0.3945], ["Ga", 0.1667, 0.8333, 0.3945], ["Ga", 0.0, 0.0, 0.3945], ["Ga", 0.1667, 0.3333, 0.3945], ["Ga", 0.3333, 0.6667, 0.3945], ["Ga", 0.3333, 0.1667, 0.3945], ["Ga", 0.5, 0.5, 0.3945], ["Ga", 0.6667, 0.8333, 0.3945], ["Ga", 0.5, 0.0, 0.3945], ["Ga", 0.6667, 0.3333, 0.3945], ["Ga", 0.8333, 0.6667, 0.3945], ["Ga", 0.8333, 0.1667, 0.3945], ["N", 0.1667, 0.6667, 0.3802], ["N", 0.3333, 1.0, 0.3802], ["N", 0.1667, 0.1667, 0.3802], ["N", 0.3333, 0.5, 0.3802], ["N", 0.5, 0.8333, 0.3802], ["N", 0.5, 0.3333, 0.3802], ["N", 0.6667, 0.6667, 0.3802], ["N", 0.8333, 1.0, 0.3802], ["N", 0.6667, 0.1667, 0.3802], ["N", 0.8333, 0.5, 0.3802], ["N", 0.0, 0.8333, 0.3802], ["N", 1.0, 0.3333, 0.3802], ["H", 0.3333, 1.0, 0.3575], ["H", 0.1667, 0.1667, 0.3575], ["H", 0.3333, 0.5, 0.3575], ["H", 0.5, 0.8333, 0.3575], ["H", 0.6667, 0.6667, 0.3575], ["H", 0.6667, 0.1667, 0.3575], ["H", 0.8333, 0.5, 0.3575], ["H", 0.0, 0.8333, 0.3575], ["H", 1.0, 0.3333, 0.3575], ["Ga", 0.9958, 0.4944, 0.0013], ["Ga", 0.165, 0.8325, 0.001], ["Ga", 0.0009, 0.0019, 0.0028], ["Ga", 0.1669, 0.332, 0.0002], ["Ga", 0.3306, 0.6656, 0.9995], ["Ga", 0.3322, 0.1644, 0.9995], ["Ga", 0.5003, 0.5014, 0.9996], ["Ga", 0.6597, 0.831, 0.0], ["Ga", 0.4993, 0.9977, 0.9986], ["Ga", 0.6662, 0.3316, 0.9992], ["Ga", 0.8284, 0.6611, 0.0021], ["Ga", 0.8321, 0.1638, 0.9998], ["N", 0.1617, 0.6639, 0.0145], ["N", 0.3331, 0.9989, 0.0138], ["N", 0.1685, 0.1663, 0.0151], ["N", 0.3324, 0.4985, 0.0141], ["N", 0.4957, 0.8325, 0.0148], ["N", 0.4998, 0.3326, 0.0131], ["N", 0.6637, 0.6658, 0.0151], ["N", 0.8307, 0.9982, 0.0146], ["N", 0.6668, 0.1662, 0.0137], ["N", 0.8303, 0.4958, 0.0147], ["N", 0.9969, 0.831, 0.0145], ["N", 0.9988, 0.3294, 0.0142], ["Ga", 0.1666, 0.6664, 0.058], ["Ga", 0.334, 0.0001, 0.0577], ["Ga", 0.1677, 0.1672, 0.0584], ["Ga", 0.3335, 0.5001, 0.0577], ["Ga", 0.4993, 0.8334, 0.0579], ["Ga", 0.5002, 0.3335, 0.0574], ["Ga", 0.6658, 0.6667, 0.0583], ["Ga", 0.8324, 0.9997, 0.0582], ["Ga", 0.6666, 0.1665, 0.0575], ["Ga", 0.8328, 0.499, 0.0583], ["Ga", 0.9999, 0.8329, 0.0584], ["Ga", 0.9999, 0.3325, 0.058], ["N", 0.0, 0.5, 0.0723], ["N", 0.1667, 0.8333, 0.0723], ["N", 0.0, 0.0, 0.0723], ["N", 0.1667, 0.3333, 0.0723], ["N", 0.3333, 0.6667, 0.0723], ["N", 0.3333, 0.1667, 0.0723], ["N", 0.5, 0.5, 0.0723], ["N", 0.6667, 0.8333, 0.0723], ["N", 0.5, 0.0, 0.0723], ["N", 0.6667, 0.3333, 0.0723], ["N", 0.8333, 0.6667, 0.0723], ["N", 0.8333, 0.1667, 0.0723], ["Ga", 0.0, 0.5, 0.116], ["Ga", 0.1667, 0.8333, 0.116], ["Ga", 0.0, 0.0, 0.116], ["Ga", 0.1667, 0.3333, 0.116], ["Ga", 0.3333, 0.6667, 0.116], ["Ga", 0.3333, 0.1667, 0.116], ["Ga", 0.5, 0.5, 0.116], ["Ga", 0.6667, 0.8333, 0.116], ["Ga", 0.5, 0.0, 0.116], ["Ga", 0.6667, 0.3333, 0.116], ["Ga", 0.8333, 0.6667, 0.116], ["Ga", 0.8333, 0.1667, 0.116], ["N", 0.1667, 0.6667, 0.1303], ["N", 0.3333, 1.0, 0.1303], ["N", 0.1667, 0.1667, 0.1303], ["N", 0.3333, 0.5, 0.1303], ["N", 0.5, 0.8333, 0.1303], ["N", 0.5, 0.3333, 0.1303], ["N", 0.6667, 0.6667, 0.1303], ["N", 0.8333, 1.0, 0.1303], ["N", 0.6667, 0.1667, 0.1303], ["N", 0.8333, 0.5, 0.1303], ["N", 0.0, 0.8333, 0.1303], ["N", 1.0, 0.3333, 0.1303], ["Ga", 0.1667, 0.6667, 0.174], ["Ga", 0.3333, 1.0, 0.174], ["Ga", 0.1667, 0.1667, 0.174], ["Ga", 0.3333, 0.5, 0.174], ["Ga", 0.5, 0.8333, 0.174], ["Ga", 0.5, 0.3333, 0.174], ["Ga", 0.6667, 0.6667, 0.174], ["Ga", 0.8333, 1.0, 0.174], ["Ga", 0.6667, 0.1667, 0.174], ["Ga", 0.8333, 0.5, 0.174], ["Ga", 0.0, 0.8333, 0.174], ["Ga", 1.0, 0.3333, 0.174], ["N", 0.0, 0.5, 0.1883], ["N", 0.1667, 0.8333, 0.1883], ["N", 0.0, 0.0, 0.1883], ["N", 0.1667, 0.3333, 0.1883], ["N", 0.3333, 0.6667, 0.1883], ["N", 0.3333, 0.1667, 0.1883], ["N", 0.5, 0.5, 0.1883], ["N", 0.6667, 0.8333, 0.1883], ["N", 0.5, 0.0, 0.1883], ["N", 0.6667, 0.3333, 0.1883], ["N", 0.8333, 0.6667, 0.1883], ["N", 0.8333, 0.1667, 0.1883], ["Ga", 0.0, 0.5, 0.232], ["Ga", 0.1667, 0.8333, 0.232], ["Ga", 0.0, 0.0, 0.232], ["Ga", 0.1667, 0.3333, 0.232], ["Ga", 0.3333, 0.6667, 0.232], ["Ga", 0.3333, 0.1667, 0.232], ["Ga", 0.5, 0.5, 0.232], ["Ga", 0.6667, 0.8333, 0.232], ["Ga", 0.5, 0.0, 0.232], ["Ga", 0.6667, 0.3333, 0.232], ["Ga", 0.8333, 0.6667, 0.232], ["Ga", 0.8333, 0.1667, 0.232], ["N", 0.1667, 0.6667, 0.2463], ["N", 0.3333, 1.0, 0.2463], ["N", 0.1667, 0.1667, 0.2463], ["N", 0.3333, 0.5, 0.2463], ["N", 0.5, 0.8333, 0.2463], ["N", 0.5, 0.3333, 0.2463], ["N", 0.6667, 0.6667, 0.2463], ["N", 0.8333, 1.0, 0.2463], ["N", 0.6667, 0.1667, 0.2463], ["N", 0.8333, 0.5, 0.2463], ["N", 0.0, 0.8333, 0.2463], ["N", 1.0, 0.3333, 0.2463], ["H", 0.3333, 1.0, 0.269], ["H", 0.1667, 0.1667, 0.269], ["H", 0.3333, 0.5, 0.269], ["H", 0.5, 0.8333, 0.269], ["H", 0.6667, 0.6667, 0.269], ["H", 0.6667, 0.1667, 0.269], ["H", 0.8333, 0.5, 0.269], ["H", 0.0, 0.8333, 0.269], ["H", 1.0, 0.3333, 0.269], ["O", 0.8335, 0.148, 0.6667], ["Sc", 0.063, 0.8493, 0.827], ["O", 0.5068, 0.65, 0.7786], ["Sc", 0.1722, 0.4966, 0.6945], ["O", 0.5022, 0.5031, 0.9574], ["N", 0.8175, 0.4711, 0.9032], ["Sc", 0.6839, 0.4883, 0.6935], ["Sc", 0.4991, 0.1588, 0.9309], ["O", 0.0382, 0.5217, 0.667], ["Sc", 0.9598, 0.7982, 0.7623], ["Sc", 0.9971, 0.6494, 0.6924], ["N", 0.6542, 0.8294, 0.9582], ["Sc", 0.8662, 0.8303, 0.8786], ["Sc", 0.6967, 0.7303, 0.8018], ["N", 0.3154, 0.6597, 0.958], ["O", 0.2178, 0.5203, 0.7966], ["O", 0.6953, 0.6838, 0.9083], ["Sc", 0.3397, 0.3396, 0.9335], ["Sc", 0.184, 0.4602, 0.8804], ["Sc", 0.8805, 0.0217, 0.8277], ["N", 0.5047, 0.3257, 0.7216], ["O", 0.7123, 0.5749, 0.7798], ["O", 0.2327, 0.079, 0.8233], ["Hf", 0.2131, 0.1621, 0.785], ["O", 0.8366, 0.1886, 0.8327], ["Sc", 0.379, 0.9936, 0.8088], ["O", 0.1391, 0.616, 0.8978], ["N", 0.0345, 0.6994, 0.7916], ["O", 0.6419, 0.6279, 0.716], ["Sc", 0.9554, 0.5667, 0.8688], ["O", 0.6569, 0.3325, 0.6647], ["Sc", 0.4232, 0.945, 0.8729], ["O", 0.8067, 0.6494, 0.9605], ["Hf", 0.5161, 0.1782, 0.7484], ["O", 0.8021, 0.8194, 0.7491], ["O", 0.5659, 0.6026, 0.8337], ["O", 0.849, 0.5, 0.7198], ["O", 0.5085, 0.8333, 0.7203], ["O", 0.3486, 0.0959, 0.7744], ["O", 0.1798, 0.664, 0.7209], ["O", 0.3317, 0.1586, 0.6673], ["O", 0.0172, 0.3361, 0.7161], ["O", 0.0137, 0.0064, 0.8574], ["O", 0.9873, 0.4857, 0.9593], ["O", 0.4703, 0.8414, 0.8394], ["Sc", 0.7123, 0.1348, 0.7941], ["Sc", 0.1377, 0.6181, 0.7666], ["Hf", 0.2588, 0.6912, 0.8283], ["O", 0.6716, 0.8307, 0.6707], ["Sc", 0.7125, 0.2443, 0.8602], ["O", 0.5247, 0.0236, 0.958], ["Sc", 0.8905, 0.0207, 0.76], ["O", 0.3537, 0.0128, 0.7152], ["Hf", 0.1706, 0.0006, 0.6979], ["O", 0.8281, 0.1622, 0.7604], ["O", 0.3711, 0.3611, 0.7824], ["O", 0.678, 0.339, 0.9566], ["O", 0.0345, 0.1712, 0.7967], ["O", 0.1968, 0.3216, 0.8458], ["O", 0.8432, 0.1678, 0.9571], ["O", 0.53, 0.1106, 0.8411], ["Sc", 0.532, 0.504, 0.7522], ["Sc", 0.0059, 0.1756, 0.6907], ["O", 0.074, 0.502, 0.8452], ["O", 0.3422, 0.4924, 0.9082], ["Sc", 0.4728, 0.6663, 0.9344], ["O", 0.921, 0.7155, 0.8549], ["O", 0.7115, 0.9367, 0.7925], ["O", 0.1723, 0.1688, 0.9086], ["O", 0.013, 0.9947, 0.6697], ["Hf", 0.6787, 0.5025, 0.9271], ["O", 0.7989, 0.426, 0.8383], ["Sc", 0.5129, 0.8317, 0.7669], ["O", 0.9613, 0.4284, 0.7777], ["Sc", 0.5029, 0.6587, 0.6926], ["O", 0.8416, 0.9874, 0.913], ["N", 0.6667, 0.1612, 0.9046], ["O", 0.4997, 0.4937, 0.6672], ["Sc", 0.345, 0.3356, 0.6943], ["N", 0.2421, 0.8537, 0.8449], ["O", 0.336, 0.0143, 0.9052], ["Hf", 0.007, 0.1669, 0.9313], ["O", 0.1772, 0.3402, 0.6674], ["O", 0.5065, 0.99, 0.6676], ["O", 0.8501, 0.0156, 0.7142], ["O", 0.51, 0.829, 0.9019], ["O", 0.0159, 0.8217, 0.717], ["Sc", 0.6551, 0.988, 0.93], ["O", 0.3215, 0.7826, 0.7863], ["Sc", 0.5106, 0.1662, 0.6844], ["Sc", 0.8274, 0.4941, 0.7958], ["O", 0.0031, 0.0024, 0.9606], ["O", 0.1827, 0.8411, 0.67], ["O", 0.1591, 0.8277, 0.9589], ["O", 0.5274, 0.0199, 0.7758], ["Sc", 0.5398, 0.735, 0.8631], ["O", 0.5025, 0.3362, 0.912], ["O", 0.3321, 0.158, 0.9576], ["Sc", 0.2018, 0.1606, 0.8622], ["O", 0.9902, 0.8488, 0.9134], ["O", 0.6478, 0.1608, 0.7168], ["O", 0.9127, 0.8746, 0.8036], ["O", 0.338, 0.5907, 0.8524], ["N", 0.8383, 0.6638, 0.6713], ["Sc", 0.8255, 0.8144, 0.7008], ["O", 0.9964, 0.3141, 0.9065], ["O", 0.3434, 0.6731, 0.6695], ["O", 0.7385, 0.8615, 0.8511], ["O", 0.1748, 0.1729, 0.7126], ["O", 0.6839, 0.2979, 0.7743], ["O", 0.0795, 0.0104, 0.7584], ["Hf", 0.15, 0.6544, 0.9407], ["Sc", 0.3411, 0.8316, 0.6964], ["Sc", 0.1733, 0.9844, 0.9313], ["O", 0.1623, 0.3026, 0.9593], ["Sc", 0.0392, 0.354, 0.8119], ["O", 0.3509, 0.4982, 0.7169], ["Sc", 0.3816, 0.4973, 0.8142], ["Hf", 0.8274, 0.8288, 0.9422], ["Sc", 0.8515, 0.3261, 0.7365], ["Sc", 0.6813, 0.0083, 0.6939], ["Hf", 0.8337, 0.3281, 0.9282]]}, "structure_after_r2scan": {"lattice_angstrom": [[9.567, 5.524, 0.0], [-9.567, 5.524, 0.0], [0.0, 0.0, 44.783]], "sites_fractional": [["Ga", 0.0034, 0.5047, 0.6268], ["Ga", 0.1687, 0.8366, 0.6275], ["Ga", 0.0007, 0.9999, 0.6278], ["Ga", 0.1687, 0.3386, 0.6259], ["Ga", 0.3347, 0.6706, 0.6268], ["Ga", 0.333, 0.1696, 0.6251], ["Ga", 0.5019, 0.5026, 0.6258], ["Ga", 0.6711, 0.8358, 0.6279], ["Ga", 0.5026, 0.0013, 0.6253], ["Ga", 0.6701, 0.3391, 0.6241], ["Ga", 0.8351, 0.6701, 0.6297], ["Ga", 0.8344, 0.1691, 0.6256], ["N", 0.1708, 0.6726, 0.6122], ["N", 0.3354, 0.0025, 0.6124], ["N", 0.1656, 0.1688, 0.6126], ["N", 0.335, 0.5047, 0.6121], ["N", 0.504, 0.8352, 0.6127], ["N", 0.4993, 0.3355, 0.6112], ["N", 0.6692, 0.67, 0.6127], ["N", 0.8356, 0.0007, 0.6126], ["N", 0.6677, 0.169, 0.6117], ["N", 0.8378, 0.5056, 0.6122], ["N", 0.0028, 0.836, 0.613], ["N", 0.0012, 0.3369, 0.6122], ["Ga", 0.1673, 0.6678, 0.5688], ["Ga", 0.3331, 0.9998, 0.5686], ["Ga", 0.1658, 0.1665, 0.5687], ["Ga", 0.3337, 0.5009, 0.5686], ["Ga", 0.5009, 0.8331, 0.5689], ["Ga", 0.4997, 0.3338, 0.5681], ["Ga", 0.6678, 0.6676, 0.5692], ["Ga", 0.8336, 0.9994, 0.5689], ["Ga", 0.6669, 0.1669, 0.5682], ["Ga", 0.8347, 0.502, 0.5688], ["Ga", 0.0, 0.8333, 0.5694], ["Ga", 0.0001, 0.3342, 0.5686], ["N", 0.0, 0.5, 0.5542], ["N", 0.1667, 0.8333, 0.5542], ["N", 0.0, 0.0, 0.5542], ["N", 0.1667, 0.3333, 0.5542], ["N", 0.3333, 0.6667, 0.5542], ["N", 0.3333, 0.1667, 0.5542], ["N", 0.5, 0.5, 0.5542], ["N", 0.6667, 0.8333, 0.5542], ["N", 0.5, 0.0, 0.5542], ["N", 0.6667, 0.3333, 0.5542], ["N", 0.8333, 0.6667, 0.5542], ["N", 0.8333, 0.1667, 0.5542], ["Ga", 0.0, 0.5, 0.5105], ["Ga", 0.1667, 0.8333, 0.5105], ["Ga", 0.0, 0.0, 0.5105], ["Ga", 0.1667, 0.3333, 0.5105], ["Ga", 0.3333, 0.6667, 0.5105], ["Ga", 0.3333, 0.1667, 0.5105], ["Ga", 0.5, 0.5, 0.5105], ["Ga", 0.6667, 0.8333, 0.5105], ["Ga", 0.5, 0.0, 0.5105], ["Ga", 0.6667, 0.3333, 0.5105], ["Ga", 0.8333, 0.6667, 0.5105], ["Ga", 0.8333, 0.1667, 0.5105], ["N", 0.1667, 0.6667, 0.4962], ["N", 0.3333, 1.0, 0.4962], ["N", 0.1667, 0.1667, 0.4962], ["N", 0.3333, 0.5, 0.4962], ["N", 0.5, 0.8333, 0.4962], ["N", 0.5, 0.3333, 0.4962], ["N", 0.6667, 0.6667, 0.4962], ["N", 0.8333, 1.0, 0.4962], ["N", 0.6667, 0.1667, 0.4962], ["N", 0.8333, 0.5, 0.4962], ["N", 0.0, 0.8333, 0.4962], ["N", 1.0, 0.3333, 0.4962], ["Ga", 0.1667, 0.6667, 0.4525], ["Ga", 0.3333, 1.0, 0.4525], ["Ga", 0.1667, 0.1667, 0.4525], ["Ga", 0.3333, 0.5, 0.4525], ["Ga", 0.5, 0.8333, 0.4525], ["Ga", 0.5, 0.3333, 0.4525], ["Ga", 0.6667, 0.6667, 0.4525], ["Ga", 0.8333, 1.0, 0.4525], ["Ga", 0.6667, 0.1667, 0.4525], ["Ga", 0.8333, 0.5, 0.4525], ["Ga", 0.0, 0.8333, 0.4525], ["Ga", 1.0, 0.3333, 0.4525], ["N", 0.0, 0.5, 0.4382], ["N", 0.1667, 0.8333, 0.4382], ["N", 0.0, 0.0, 0.4382], ["N", 0.1667, 0.3333, 0.4382], ["N", 0.3333, 0.6667, 0.4382], ["N", 0.3333, 0.1667, 0.4382], ["N", 0.5, 0.5, 0.4382], ["N", 0.6667, 0.8333, 0.4382], ["N", 0.5, 0.0, 0.4382], ["N", 0.6667, 0.3333, 0.4382], ["N", 0.8333, 0.6667, 0.4382], ["N", 0.8333, 0.1667, 0.4382], ["Ga", 0.0, 0.5, 0.3945], ["Ga", 0.1667, 0.8333, 0.3945], ["Ga", 0.0, 0.0, 0.3945], ["Ga", 0.1667, 0.3333, 0.3945], ["Ga", 0.3333, 0.6667, 0.3945], ["Ga", 0.3333, 0.1667, 0.3945], ["Ga", 0.5, 0.5, 0.3945], ["Ga", 0.6667, 0.8333, 0.3945], ["Ga", 0.5, 0.0, 0.3945], ["Ga", 0.6667, 0.3333, 0.3945], ["Ga", 0.8333, 0.6667, 0.3945], ["Ga", 0.8333, 0.1667, 0.3945], ["N", 0.1667, 0.6667, 0.3802], ["N", 0.3333, 1.0, 0.3802], ["N", 0.1667, 0.1667, 0.3802], ["N", 0.3333, 0.5, 0.3802], ["N", 0.5, 0.8333, 0.3802], ["N", 0.5, 0.3333, 0.3802], ["N", 0.6667, 0.6667, 0.3802], ["N", 0.8333, 1.0, 0.3802], ["N", 0.6667, 0.1667, 0.3802], ["N", 0.8333, 0.5, 0.3802], ["N", 0.0, 0.8333, 0.3802], ["N", 1.0, 0.3333, 0.3802], ["H", 0.3333, 1.0, 0.3575], ["H", 0.1667, 0.1667, 0.3575], ["H", 0.3333, 0.5, 0.3575], ["H", 0.5, 0.8333, 0.3575], ["H", 0.6667, 0.6667, 0.3575], ["H", 0.6667, 0.1667, 0.3575], ["H", 0.8333, 0.5, 0.3575], ["H", 0.0, 0.8333, 0.3575], ["H", 1.0, 0.3333, 0.3575], ["Ga", 0.9958, 0.4934, 0.001], ["Ga", 0.165, 0.8313, 0.0007], ["Ga", 0.0005, 0.0002, 0.0025], ["Ga", 0.1667, 0.3305, 0.9999], ["Ga", 0.3306, 0.6646, 0.9993], ["Ga", 0.3321, 0.1628, 0.9992], ["Ga", 0.5, 0.4999, 0.9993], ["Ga", 0.6595, 0.8297, 0.9997], ["Ga", 0.4994, 0.9967, 0.9984], ["Ga", 0.6661, 0.3304, 0.9987], ["Ga", 0.8279, 0.6592, 0.0015], ["Ga", 0.8319, 0.1629, 0.9995], ["N", 0.1614, 0.6628, 0.0144], ["N", 0.3331, 0.9975, 0.0138], ["N", 0.1684, 0.1648, 0.0149], ["N", 0.3325, 0.4973, 0.014], ["N", 0.4957, 0.8317, 0.0147], ["N", 0.4999, 0.3312, 0.013], ["N", 0.6639, 0.6642, 0.015], ["N", 0.831, 0.9976, 0.0144], ["N", 0.6669, 0.1656, 0.0135], ["N", 0.8302, 0.4946, 0.0145], ["N", 0.9966, 0.8293, 0.0143], ["N", 0.999, 0.3288, 0.0141], ["Ga", 0.1665, 0.6663, 0.0579], ["Ga", 0.334, 1.0, 0.0575], ["Ga", 0.1677, 0.167, 0.0582], ["Ga", 0.3335, 0.4999, 0.0575], ["Ga", 0.4993, 0.8334, 0.0578], ["Ga", 0.5002, 0.3334, 0.0572], ["Ga", 0.6657, 0.6665, 0.0581], ["Ga", 0.8324, 0.9997, 0.058], ["Ga", 0.6666, 0.1665, 0.0573], ["Ga", 0.8326, 0.4989, 0.0581], ["Ga", 0.9996, 0.8326, 0.0581], ["Ga", 1.0, 0.3324, 0.0578], ["N", 0.0, 0.5, 0.0723], ["N", 0.1667, 0.8333, 0.0723], ["N", 0.0, 0.0, 0.0723], ["N", 0.1667, 0.3333, 0.0723], ["N", 0.3333, 0.6667, 0.0723], ["N", 0.3333, 0.1667, 0.0723], ["N", 0.5, 0.5, 0.0723], ["N", 0.6667, 0.8333, 0.0723], ["N", 0.5, 0.0, 0.0723], ["N", 0.6667, 0.3333, 0.0723], ["N", 0.8333, 0.6667, 0.0723], ["N", 0.8333, 0.1667, 0.0723], ["Ga", 0.0, 0.5, 0.116], ["Ga", 0.1667, 0.8333, 0.116], ["Ga", 0.0, 0.0, 0.116], ["Ga", 0.1667, 0.3333, 0.116], ["Ga", 0.3333, 0.6667, 0.116], ["Ga", 0.3333, 0.1667, 0.116], ["Ga", 0.5, 0.5, 0.116], ["Ga", 0.6667, 0.8333, 0.116], ["Ga", 0.5, 0.0, 0.116], ["Ga", 0.6667, 0.3333, 0.116], ["Ga", 0.8333, 0.6667, 0.116], ["Ga", 0.8333, 0.1667, 0.116], ["N", 0.1667, 0.6667, 0.1303], ["N", 0.3333, 1.0, 0.1303], ["N", 0.1667, 0.1667, 0.1303], ["N", 0.3333, 0.5, 0.1303], ["N", 0.5, 0.8333, 0.1303], ["N", 0.5, 0.3333, 0.1303], ["N", 0.6667, 0.6667, 0.1303], ["N", 0.8333, 1.0, 0.1303], ["N", 0.6667, 0.1667, 0.1303], ["N", 0.8333, 0.5, 0.1303], ["N", 0.0, 0.8333, 0.1303], ["N", 1.0, 0.3333, 0.1303], ["Ga", 0.1667, 0.6667, 0.174], ["Ga", 0.3333, 1.0, 0.174], ["Ga", 0.1667, 0.1667, 0.174], ["Ga", 0.3333, 0.5, 0.174], ["Ga", 0.5, 0.8333, 0.174], ["Ga", 0.5, 0.3333, 0.174], ["Ga", 0.6667, 0.6667, 0.174], ["Ga", 0.8333, 1.0, 0.174], ["Ga", 0.6667, 0.1667, 0.174], ["Ga", 0.8333, 0.5, 0.174], ["Ga", 0.0, 0.8333, 0.174], ["Ga", 1.0, 0.3333, 0.174], ["N", 0.0, 0.5, 0.1883], ["N", 0.1667, 0.8333, 0.1883], ["N", 0.0, 0.0, 0.1883], ["N", 0.1667, 0.3333, 0.1883], ["N", 0.3333, 0.6667, 0.1883], ["N", 0.3333, 0.1667, 0.1883], ["N", 0.5, 0.5, 0.1883], ["N", 0.6667, 0.8333, 0.1883], ["N", 0.5, 0.0, 0.1883], ["N", 0.6667, 0.3333, 0.1883], ["N", 0.8333, 0.6667, 0.1883], ["N", 0.8333, 0.1667, 0.1883], ["Ga", 0.0, 0.5, 0.232], ["Ga", 0.1667, 0.8333, 0.232], ["Ga", 0.0, 0.0, 0.232], ["Ga", 0.1667, 0.3333, 0.232], ["Ga", 0.3333, 0.6667, 0.232], ["Ga", 0.3333, 0.1667, 0.232], ["Ga", 0.5, 0.5, 0.232], ["Ga", 0.6667, 0.8333, 0.232], ["Ga", 0.5, 0.0, 0.232], ["Ga", 0.6667, 0.3333, 0.232], ["Ga", 0.8333, 0.6667, 0.232], ["Ga", 0.8333, 0.1667, 0.232], ["N", 0.1667, 0.6667, 0.2463], ["N", 0.3333, 1.0, 0.2463], ["N", 0.1667, 0.1667, 0.2463], ["N", 0.3333, 0.5, 0.2463], ["N", 0.5, 0.8333, 0.2463], ["N", 0.5, 0.3333, 0.2463], ["N", 0.6667, 0.6667, 0.2463], ["N", 0.8333, 1.0, 0.2463], ["N", 0.6667, 0.1667, 0.2463], ["N", 0.8333, 0.5, 0.2463], ["N", 0.0, 0.8333, 0.2463], ["N", 1.0, 0.3333, 0.2463], ["H", 0.3333, 1.0, 0.269], ["H", 0.1667, 0.1667, 0.269], ["H", 0.3333, 0.5, 0.269], ["H", 0.5, 0.8333, 0.269], ["H", 0.6667, 0.6667, 0.269], ["H", 0.6667, 0.1667, 0.269], ["H", 0.8333, 0.5, 0.269], ["H", 0.0, 0.8333, 0.269], ["H", 1.0, 0.3333, 0.269], ["O", 0.8318, 0.1546, 0.6662], ["Sc", 0.0597, 0.8529, 0.827], ["O", 0.5053, 0.66, 0.7786], ["Sc", 0.169, 0.5055, 0.6948], ["O", 0.4984, 0.4984, 0.9572], ["N", 0.8107, 0.4609, 0.9014], ["Sc", 0.681, 0.4971, 0.6937], ["Sc", 0.4959, 0.1549, 0.9304], ["O", 0.0347, 0.5307, 0.667], ["Sc", 0.9499, 0.8098, 0.7628], ["Sc", 0.9939, 0.6586, 0.693], ["N", 0.6517, 0.8245, 0.958], ["Sc", 0.8636, 0.8276, 0.8781], ["Sc", 0.6897, 0.7409, 0.8037], ["N", 0.3116, 0.6558, 0.958], ["O", 0.208, 0.5204, 0.7959], ["O", 0.693, 0.6797, 0.9076], ["Sc", 0.3363, 0.3359, 0.9332], ["Sc", 0.1799, 0.4519, 0.8795], ["Sc", 0.8823, 0.0315, 0.8298], ["N", 0.5028, 0.3329, 0.7207], ["O", 0.7145, 0.5944, 0.7793], ["O", 0.2307, 0.0748, 0.823], ["Hf", 0.2104, 0.1675, 0.7861], ["O", 0.8301, 0.1908, 0.8345], ["Sc", 0.3694, 0.9918, 0.8073], ["O", 0.1345, 0.6095, 0.8977], ["N", 0.0355, 0.717, 0.7909], ["O", 0.6395, 0.6376, 0.716], ["Sc", 0.955, 0.5655, 0.868], ["O", 0.6534, 0.3403, 0.6647], ["Sc", 0.4237, 0.9446, 0.8718], ["O", 0.8038, 0.6442, 0.96], ["Hf", 0.5144, 0.1889, 0.7491], ["O", 0.7961, 0.8361, 0.7485], ["O", 0.5574, 0.598, 0.8336], ["O", 0.8443, 0.5074, 0.7193], ["O", 0.5066, 0.842, 0.7195], ["O", 0.3422, 0.0996, 0.7735], ["O", 0.178, 0.6753, 0.7202], ["O", 0.329, 0.1665, 0.6673], ["O", 0.0128, 0.3453, 0.7163], ["O", 0.0138, 0.0069, 0.858], ["O", 0.9854, 0.4841, 0.9589], ["O", 0.4676, 0.8365, 0.84], ["Sc", 0.697, 0.1357, 0.7975], ["Sc", 0.1397, 0.6373, 0.766], ["Hf", 0.2575, 0.69, 0.8283], ["O", 0.6712, 0.8404, 0.6706], ["Sc", 0.7089, 0.2505, 0.8608], ["O", 0.5211, 0.0196, 0.9577], ["Sc", 0.8878, 0.0362, 0.7618], ["O", 0.3498, 0.0201, 0.7148], ["Hf", 0.1676, 0.0088, 0.698], ["O", 0.8514, 0.2001, 0.7692], ["O", 0.3681, 0.366, 0.7819], ["O", 0.6768, 0.3366, 0.956], ["O", 0.0391, 0.1817, 0.8004], ["O", 0.2284, 0.3228, 0.8485], ["O", 0.8411, 0.1652, 0.957], ["O", 0.5322, 0.1104, 0.8389], ["Sc", 0.5304, 0.518, 0.7531], ["Sc", 0.0027, 0.185, 0.6913], ["O", 0.0701, 0.4961, 0.8442], ["O", 0.3385, 0.4888, 0.9083], ["Sc", 0.4679, 0.6611, 0.9344], ["O", 0.9161, 0.7125, 0.8539], ["O", 0.7063, 0.9478, 0.7925], ["O", 0.1691, 0.1624, 0.9094], ["O", 0.0078, 0.0028, 0.6699], ["Hf", 0.6756, 0.4971, 0.926], ["O", 0.8015, 0.4279, 0.8365], ["Sc", 0.514, 0.8398, 0.7661], ["O", 0.9598, 0.4576, 0.7747], ["Sc", 0.5002, 0.6674, 0.6926], ["O", 0.8385, 0.9822, 0.9129], ["N", 0.6626, 0.1563, 0.9043], ["O", 0.4962, 0.5018, 0.667], ["Sc", 0.3423, 0.344, 0.6946], ["N", 0.2396, 0.8525, 0.8447], ["O", 0.3324, 0.0164, 0.9036], ["Hf", 0.0036, 0.1615, 0.9312], ["O", 0.1733, 0.3488, 0.6674], ["O", 0.5048, 0.0014, 0.6676], ["O", 0.8447, 0.0362, 0.7162], ["O", 0.506, 0.8244, 0.9021], ["O", 0.0112, 0.8322, 0.7175], ["Sc", 0.6512, 0.9827, 0.9296], ["O", 0.3232, 0.7894, 0.7867], ["Sc", 0.5081, 0.1773, 0.6854], ["Sc", 0.8234, 0.5084, 0.7955], ["O", 0.9998, 0.9962, 0.9604], ["O", 0.1787, 0.849, 0.6698], ["O", 0.1582, 0.8249, 0.9587], ["O", 0.5239, 0.0267, 0.7744], ["Sc", 0.5352, 0.7285, 0.8639], ["O", 0.4991, 0.3325, 0.9114], ["O", 0.3309, 0.1547, 0.9575], ["Sc", 0.2108, 0.152, 0.8637], ["O", 0.9877, 0.8431, 0.9129], ["O", 0.6485, 0.1697, 0.718], ["O", 0.9079, 0.8849, 0.8036], ["O", 0.3328, 0.5889, 0.8529], ["N", 0.8363, 0.6744, 0.6713], ["Sc", 0.8221, 0.826, 0.7013], ["O", 0.9929, 0.3072, 0.9062], ["O", 0.3409, 0.6813, 0.669], ["O", 0.7341, 0.8563, 0.8499], ["O", 0.1712, 0.1806, 0.7122], ["O", 0.6791, 0.3076, 0.7753], ["O", 0.0718, 0.025, 0.7588], ["Hf", 0.1477, 0.6514, 0.9403], ["Sc", 0.3392, 0.8414, 0.6962], ["Sc", 0.17, 0.9808, 0.931], ["O", 0.1591, 0.2982, 0.9593], ["Sc", 0.0135, 0.3556, 0.8062], ["O", 0.3476, 0.5082, 0.7165], ["Sc", 0.3683, 0.4861, 0.8166], ["Hf", 0.8243, 0.8233, 0.9418], ["Sc", 0.8481, 0.3363, 0.7374], ["Sc", 0.6783, 0.0188, 0.6938], ["Hf", 0.832, 0.3238, 0.9277]]}, "definitions": "The barrier for holes is the channel's valence edge less the insulator's, and that for electrons is the insulator's conduction edge less the channel's. By our own rule, the glass's valence edge passes over one filled level for every 20 anions, which in oxides usually puts it 0.2 to 0.7 eV under the highest, and with nitrogen can put it further. Its conduction edge passes over up to as many empty levels that are spread over fewer than ten atoms.", "run_times": ["r²SCAN and HSE06 on the channel's crystal (4 atoms): 11 s on 16 vCPUs (Intel Xeon).", "melt, quench and vibrations of the glass with PET-MAD, 6 runs (101 atoms): 1,634 to 2,618 s each on 4 vCPUs (AMD EPYC).", "r²SCAN relaxation of the glass in the DFT code, 6 runs (101 atoms): 165 to 549 s each on 16 vCPUs (Intel Xeon).", "levels of the glass in the DFT code, once with HSE06 and twice with dielectric-dependent PBE0, 6 runs (101 atoms): 316 to 961 s each on 16 vCPUs (Intel Xeon).", "melt and quench of the insulator on the channel with PET-MAD, 10 runs (290 atoms): 712 to 1,581 s each on 16 vCPUs (AMD EPYC, Intel Xeon).", "r²SCAN relaxation of the stack in the DFT code, 10 runs (380 atoms): 387 to 1,246 s each on 16 vCPUs (Intel Xeon)."]}